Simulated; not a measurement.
{"formula": "MgHfRhGa", "space_group": "F-43m", "property": "relaxed structure and formation energy", "method": {"name": "r²SCAN", "program": "dft", "known_error": "On alloys and other crystals with few anions or none in our tests, it missed measured formation enthalpies by 0.05 eV per atom and volumes by 1.5% on average. Its competing phases and elements may have used any of our builds. Put on one zero, their energies agreed within 0.13 meV per atom in nine of ten, but about one magnetic run in fifty ended in another state."}, "notes": ["A learned potential took the relaxation's first steps, and DFT finished it. No distortion of lower symmetry was looked for, except any that an order of spins or orbitals brings, so the crystal may be unstable against one.", "The values with spin–orbit coupling rest on a further run, with no atom moved. All the others leave it out.", "The hull is built from a list of measured and predicted phases of these elements, in the same method. Most of those were relaxed by a learned potential and then loosely by DFT, which in a few left the potential's cell as it was.", "In our tests the cohesive energies of 22 transition metals missed by 0.4 eV per atom on average, and a compound carries its elements' errors in proportion.", "The states at the Fermi level are averaged over about 0.1 eV.", "Our list of phases has no other structure of this formula, so none was compared."], "values": {"formation_energy_eV_per_atom": -0.561, "energy_above_hull_meV_per_atom": 116, "cohesive_energy_eV_per_atom": 4.65, "band_gap_eV": 0.0, "states_at_fermi_level_per_eV_per_atom": 0.51, "unenhanced_sommerfeld_coefficient_mJ_per_K2_per_mol_of_atoms": 1.21, "density_g_per_cm3": 9.33, "volume_Å3_per_atom": 16.71, "magnetic_order": "none", "formation_energy_with_spin_orbit_eV_per_atom": -0.56, "band_gap_with_spin_orbit_eV": 0.0, "states_at_fermi_level_with_spin_orbit_per_eV_per_atom": 0.5, "dimensions_of_bonding": 3, "is_polar": false, "nearest_neighbours_Å": {"Hf–Ga": 2.79, "Hf–Rh": 2.79, "Mg–Rh": 2.79}, "neighbours": {"Mg": "4 Rh at 2.79 Å, 4 Ga at 2.79 Å and 6 Hf at 3.22 Å", "Hf": "4 Rh at 2.79 Å, 4 Ga at 2.79 Å and 6 Mg at 3.22 Å", "Rh": "4 Hf at 2.79 Å, 4 Mg at 2.79 Å and 6 Ga at 3.22 Å", "Ga": "4 Hf at 2.79 Å, 4 Mg at 2.79 Å and 6 Rh at 3.22 Å"}, "lowest_mixture_of_other_formulas": [{"formula": "Mg3RhGa", "space_group": "Cmcm", "share_of_atoms": 0.312, "formation_energy_eV_per_atom": -0.434, "structure_is_by_analogy": true}, {"formula": "HfGa", "space_group": "I4_1/amd", "share_of_atoms": 0.25, "formation_energy_eV_per_atom": -0.604, "structure_is_by_analogy": true}, {"formula": "MgHfRh2", "space_group": "Fm-3m", "share_of_atoms": 0.25, "formation_energy_eV_per_atom": -0.906, "structure_is_from": "the Materials Project"}, {"formula": "HfRhGa", "space_group": "P-62m", "share_of_atoms": 0.188, "formation_energy_eV_per_atom": -0.873, "structure_is_from": "the Materials Project"}], "energy_above_that_mixture_meV_per_atom": 116}, "structure": {"cell": {"a": 6.442}, "sites": [["Mg", "4a", 0, 0, 0], ["Hf", "4b", 0.5, 0.5, 0.5], ["Rh", "4c", 0.25, 0.25, 0.25], ["Ga", "4d", 0.75, 0.75, 0.75]], "relaxed_in": "r²SCAN", "before_relaxation": {"source": "a calculated one from the Alexandria database", "space_group": "F-43m", "cell": {"a": 6.486}, "sites": [["Mg", "4a", 0, 0, 0], ["Hf", "4b", 0.5, 0.5, 0.5], ["Rh", "4c", 0.25, 0.25, 0.25], ["Ga", "4d", 0.75, 0.75, 0.75]]}}, "notes_on_the_results": {"notes": ["The formation energy is relative to hcp Mg, hcp Hf, fcc Rh and α-Ga.", "The HfGa in the mixture lies 29 meV per atom below a measured form, which is in space group Pbcm (COD 1522450).", "No lower state came from starting with parallel or opposed spins."]}, "run_times": {"relaxation_and_ground_state": ["The learned potential PET-MAD, first guess at the structure, which DFT may not use (4 atoms): 13 s on 4 vCPUs (AMD EPYC).", "r²SCAN single point, 7 runs: from 6 s (4 atoms, 8×8×8 k-mesh, light settings) to 32 s (8 atoms, 256 k-points, spin-polarised, light settings) on 4 vCPUs (Intel Xeon), summing to 1.7 min.", "r²SCAN relaxation, 2 runs (4 atoms): 16 s (8×8×8 k-mesh, 5 steps) and 21 s (15×15×15 k-mesh, 4 steps) on 4 vCPUs (Intel Xeon).", "r²SCAN single point with band energies (4 atoms, 9×9×9 k-mesh, bands at 132 k-points): 17 s on 4 vCPUs (Intel Xeon).", "r²SCAN single point with density of states (4 atoms, 13×13×13 k-mesh): 19 s on 4 vCPUs (Intel Xeon).", "r²SCAN+SOC single point with density of states (4 atoms, 13×13×13 k-mesh): 27 s on 16 vCPUs (Intel Xeon).", "Together these used 20 vCPU-minutes."]}}